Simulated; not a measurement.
{"formula": "NiB12H12", "space_group": "C2/c", "property": "electric field gradients and quadrupole couplings", "method": {"name": "r²SCAN+rVV10", "program": "our DFT code", "known_error": "In our tests on 74 crystals, none a known magnet or with a U, 83 quadrupole couplings lay typically 10% from the measured ones, but small ones can be far off, and in four salts with nearly degenerate d orbitals Fe's Mössbauer splittings were mostly 1.6 to 3 times too large."}, "notes": ["The gradients are for atoms at rest. Vzz is the tensor's principal value of largest size. A coupling is the size of eQVzz/h, for the isotope's tabulated quadrupole moment Q (Stone, IAEA, INDC(NDS)-0833, 2021). A site's number counts its element's sites in the structure's order.", "The gradient at Ni is less sure than the known error says. In our repeats of gradients over 0.3 × 10²¹ V/m² that passed our other checks, our DFT code's and VASP's sizes differed by over a quarter at 17 of 48 sites of Ni and 12 of 44 of Ir, against 4% of all others.", "The gradients are those of the magnetic state, whose order, uneven filling of the orbitals or slight distortion can give a site a gradient or an asymmetry that the structure's symmetry forbids. Where it makes a site's atoms differ, the largest is given. An NQR line leaves out the hyperfine field of that order, which would split it.", "Our tests had no ²H.", "The remaining notes are on the crystal's structure and ground state.", "Without a U, the gap in r²SCAN+rVV10 of a compound with moments on an open d shell can be several times too narrow.", "r²SCAN+rVV10 can choose the wrong magnetic order, or give one to a crystal that really has none."], "caution": "Some of these results are doubtful; see the notes after them.", "structure": {"cell": {"a": 6.527, "b": 12.419, "c": 11.524, "beta": 98.49}, "sites": [["Ni", "4e", 0, 0.169, 0.25], ["B", "8f", 0.01, 0.3308, 0.6011], ["B", "8f", 0.0677, 0.4495, 0.8247], ["B", "8f", 0.0674, 0.2121, 0.8247], ["B", "8f", 0.1861, 0.2595, 0.7056], ["B", "8f", 0.1858, 0.4021, 0.7053], ["B", "8f", 0.2207, 0.3309, 0.8399], ["H", "8f", 0.0231, 0.3313, 0.4997], ["H", "8f", 0.1207, 0.4702, 0.3763], ["H", "8f", 0.1195, 0.1315, 0.8761], ["H", "8f", 0.1043, 0.1686, 0.103], ["H", "8f", 0.1611, 0.0525, 0.3232], ["H", "8f", 0.1609, 0.2859, 0.3228]], "relaxed_in": "r²SCAN+rVV10", "starting_structure": "a guess, made by putting other elements into another crystal's structure, and relaxing or resizing it with learned potentials"}, "values": {"sites": {"Ni": {"Vzz_1e21_V_per_m2": -4.15, "asymmetry": 0.02, "isotope": "61Ni", "quadrupole_coupling_size_MHz": 16.3, "highest_NQR_line_MHz": 8.14}, "B1": {"Vzz_1e21_V_per_m2": -1.3, "asymmetry": 0.13, "Vzz_axis": "along c (towards a neighbouring H)", "isotope": "11B", "quadrupole_coupling_size_MHz": 1.27, "highest_NQR_line_MHz": 0.638}, "B2": {"Vzz_1e21_V_per_m2": -1.31, "asymmetry": 0.13, "Vzz_axis": "towards a neighbouring H", "isotope": "11B", "quadrupole_coupling_size_MHz": 1.29, "highest_NQR_line_MHz": 0.646}, "B3": {"Vzz_1e21_V_per_m2": -1.28, "asymmetry": 0.11, "Vzz_axis": "towards a neighbouring H", "isotope": "11B", "quadrupole_coupling_size_MHz": 1.25, "highest_NQR_line_MHz": 0.629}, "B4": {"Vzz_1e21_V_per_m2": -0.13, "asymmetry": 0.5, "Vzz_axis": "towards a neighbouring H", "isotope": "11B", "quadrupole_coupling_size_MHz": 0.128, "highest_NQR_line_MHz": 0.067}, "B5": {"Vzz_1e21_V_per_m2": -0.102, "asymmetry": 0.89, "Vzz_axis": "towards a neighbouring H", "isotope": "11B", "quadrupole_coupling_size_MHz": 0.1, "highest_NQR_line_MHz": 0.056}, "B6": {"Vzz_1e21_V_per_m2": -0.136, "asymmetry": 0.43, "Vzz_axis": "towards a neighbouring H", "isotope": "11B", "quadrupole_coupling_size_MHz": 0.134, "highest_NQR_line_MHz": 0.069}, "H1": {"Vzz_1e21_V_per_m2": 2.08, "asymmetry": 0.01, "isotope": "2H", "quadrupole_coupling_size_MHz": 0.143, "highest_NQR_line_MHz": 0.108}, "H2": {"Vzz_1e21_V_per_m2": 2.05, "asymmetry": 0.01, "isotope": "2H", "quadrupole_coupling_size_MHz": 0.142, "highest_NQR_line_MHz": 0.106}, "H3": {"Vzz_1e21_V_per_m2": 2.04, "asymmetry": 0.01, "isotope": "2H", "quadrupole_coupling_size_MHz": 0.141, "highest_NQR_line_MHz": 0.106}, "H4": {"Vzz_1e21_V_per_m2": 1.6, "asymmetry": 0.22, "isotope": "2H", "quadrupole_coupling_size_MHz": 0.111, "highest_NQR_line_MHz": 0.089}, "H5": {"Vzz_1e21_V_per_m2": 1.59, "asymmetry": 0.23, "isotope": "2H", "quadrupole_coupling_size_MHz": 0.11, "highest_NQR_line_MHz": 0.089}, "H6": {"Vzz_1e21_V_per_m2": 1.59, "asymmetry": 0.23, "isotope": "2H", "quadrupole_coupling_size_MHz": 0.11, "highest_NQR_line_MHz": 0.089}}}, "ground_state": {"method": "r²SCAN+rVV10", "program": "our DFT code", "energy_above_hull_meV_per_atom": 0, "magnetic_order": "ferromagnetic", "kind_of_order_is_decided_in_this_method": false}, "notes_on_the_results": {"notes": ["By Löwdin's projections, B1's p orbital along the axis of Vzz holds 0.98 electrons, and the two across it 0.70 each on average; B2's p orbital along the axis of Vzz holds 0.98 electrons, and the two across it 0.70 each on average; B3's p orbital along the axis of Vzz holds 0.98 electrons, and the two across it 0.70 each on average. These counts move charge from anions to cations, so they compare only between sites with like neighbours, and to about 0.03 electron. In our tests such counts followed large changes of a gradient, but not always those of about 10%.", "Where the asymmetry is near 1, Vzz's sign and axis say little.", "The remaining notes are on the crystal's structure and ground state.", "The magnetic order is undecided, since the lowest states are too close to rank with confidence."]}, "run_times": {"this_property": ["Our DFT code, r²SCAN+rVV10 single point with electric field gradients (50 atoms, 96 k-points, spin-polarised): 40 s on 16 vCPUs (Intel Xeon).", "Our DFT code, r²SCAN+rVV10 single point (50 atoms, 96 k-points, spin-polarised): 90 s on 16 vCPUs (Intel Xeon).", "Together these used 35 vCPU-minutes."]}}